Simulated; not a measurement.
{"formula": "Rh3PtGe4", "space_group": "Pm", "property": "surface energy and work function", "of": {"face": "(0 0 1)", "terminations": ["Ge, with Rh at 0.81 Å, Rh at 1.40 Å, Ge at 2.19 Å, Ge at 3.12 Å and Rh at 3.97 Å beneath it as cut", "Ge, with Pt at 0.85 Å beneath it as cut"]}, "method": {"name": "r²SCAN on a slab", "program": "dft", "known_error": "In our r²SCAN tests, work functions were 0.2 eV too low on average and up to 0.7 (37 faces of 16 crystals), and five elements' mean surface energies within 21% of measurement; compounds' are untested."}, "notes": ["The surface stress is rough: in our test on one face of a metal, it went from 0.8 to 1.9 N/m with the mesh and the thickness.", "The cut breaks 15.4 Rh–Ge (2.48 to 2.61 Å), 10.3 Rh–Pt (3.11 Å) and 5.1 Pt–Ge (2.49 Å) bonds per nm², for the two new faces together.", "The slab's two sides differ, so its energy and stress are their means, and any pair of numbers is in the order of the terminations.", "The slab is bare and stoichiometric. A learned potential (PET-OMat) chose its cut and starting positions, from which r²SCAN relaxed it, with its middle held. A reconstruction may have been missed, and no other thickness was tried.", "The values leave out spin–orbit coupling."], "values": {"mean_surface_energy_J_per_m2": 1.71, "work_function_eV": [4.47, 4.61], "mean_tensile_surface_stress_averaged_over_directions_N_per_m": -1.1, "outer_atoms_move_out_from_slab_middle_A": [{"Ge": -0.24}, {"Ge": -0.18}]}, "structure": {"cell": {"a": 5.601, "b": 3.467, "c": 6.354, "beta": 90.26}, "sites": [["Rh", "1a", 0, 0, 0], ["Rh", "1a", 0.4993, 0, 0.9065], ["Rh", "1b", 0.5009, 0.5, 0.5023], ["Pt", "1b", 0.0025, 0.5, 0.4065], ["Ge", "1a", 0.3198, 0, 0.2723], ["Ge", "1a", 0.807, 0, 0.6364], ["Ge", "1b", 0.1966, 0.5, 0.7833], ["Ge", "1b", 0.6887, 0.5, 0.1274]], "relaxed_in": "r²SCAN", "starting_structure": "a calculated one from the Open Quantum Materials Database", "slab": {"atoms": 16, "thickness_A": 12.7, "surface_cell": {"a": 3.47, "b": 5.6, "gamma": 90.0}}}, "ground_state": {"method": "r²SCAN", "program": "dft", "energy_above_hull_meV_per_atom": 0, "magnetic_order": "none"}, "notes_on_the_results": {"notes": ["Another cut of this face gives 1.68 J/m², as the mean of its two sides."]}, "run_times": {"this_property": ["The learned potential PET-OMat, first guess at the structure, which DFT may not use (8 atoms): 10 s on 4 vCPUs (Intel Xeon).", "The learned potential PET-OMat, screening and relaxations of candidate slabs, 3 runs (at most 112 atoms): from 46 s (1 face) to 3.3 min (14 faces) on 16 vCPUs, summing to 5.2 min.", "r²SCAN relaxation in a fixed cell, 4 runs (cell with vacuum): from 23 s (16 atoms, 77 k-points, 4 steps) to 77 s (32 atoms, 35 k-points, 5 steps) on 16 vCPUs (AMD EPYC), summing to 2.6 min.", "r²SCAN single point, 7 runs: from 25 s (8 atoms, 1,760 k-points) to 65 s (32 atoms, 80 k-points, cell with vacuum) on 16 vCPUs, summing to 4.5 min.", "Together these used 3.3 vCPU-hours.", "These runs were for 4 cuts of its faces together."]}}